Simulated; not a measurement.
{"formula": "C20H26N4O6", "space_group": "P-1", "property": "orbital make-up of the electronic states", "method": {"name": "r²SCAN+rVV10, with Löwdin's projections of the states", "program": "our DFT code", "known_error": "In our tests on 61 crystals, our DFT code and VASP agreed within 0.05 eV on a centre and 1 point on a share nine times in ten, but another choice of orbitals often changes a share by 10 to 60% of itself, and typically moves a centre by 0.1 eV, or by 0.3 for an early metal's d and 0.7 for a metal's p."}, "notes": ["Our DFT code projects the states on free atoms' orbitals, made orthogonal by Löwdin's method, and our own script averages over energy, so counts and shares are approximate.", "A shell's centre is the mean energy of the middle 80% of its filled states, over all its element's atoms, and its marks are the means around their 10% and 90% points. Its count includes its share of the bonds, so a formally empty shell has one too.", "What a shell has below the lowest energy that is counted, as in the 2s bands of N, O and F, is left out, so its count can be short.", "Energies are from the valence-band top, and states are counted down to −12 eV. A shell may have gaps between its marks, so its centre is a mean and needn't be a level. Weight in a distant band can pull a mark far out, and the centre too.", "The shares of the highest filled and the lowest empty state are means over any states that are degenerate with them. Those within 0.3 eV can differ, since a flatter band nearby can outweigh that state.", "The rest of the states lies in shells that aren't named, such as most elements' outer s, or in no orbital, as between the atoms.", "The remaining notes are on the crystal's structure and ground state.", "In a crystal of molecules, the gap in r²SCAN+rVV10 was typically 35 to 45% narrower than by G₀W₀ in our tests."], "values": {"filled_shells": {"C 2p": {"electrons_per_atom": 2.7, "centre_eV": -4.58, "lower_mark_eV": -9.2, "upper_mark_eV": -1.3}, "H 1s": {"electrons_per_atom": 0.7, "centre_eV": -5.23, "lower_mark_eV": -9.7, "upper_mark_eV": -1.6}, "O 2p": {"electrons_per_atom": 4.7, "centre_eV": -3.03, "lower_mark_eV": -7.2, "upper_mark_eV": -0.3}, "N 2p": {"electrons_per_atom": 3.9, "centre_eV": -4.7, "lower_mark_eV": -9.9, "upper_mark_eV": -0.8}}, "shares_within_0.3_eV_of_the_valence_band_top_percent": {"O 2p": 81, "C 2p": 13, "H 1s": 2, "N 2p": 1, "the rest": 3}, "shares_within_0.3_eV_of_the_conduction_band_bottom_percent": {"C 2p": 73, "N 2p": 14, "O 2p": 7, "H 1s": 1, "the rest": 4}, "shares_of_the_highest_filled_state_percent": {"O 2p": 81, "C 2p": 13, "H 1s": 2, "N 2p": 1, "the rest": 3}, "shares_of_the_lowest_empty_state_percent": {"C 2p": 69, "N 2p": 20, "O 2p": 6, "H 1s": 1, "the rest": 5}}, "structure": {"cell": {"a": 5.017, "b": 5.311, "c": 18.057, "alpha": 95.81, "beta": 97.57, "gamma": 91.71}, "sites": [["C", "2i", 0.0453, 0.133, 0.348], ["C", "2i", 0.1183, 0.8466, 0.5878], ["C", "2i", 0.1441, 0.2952, 0.8184], ["C", "2i", 0.1803, 0.1299, 0.8731], ["C", "2i", 0.2904, 0.6183, 0.5798], ["C", "2i", 0.31, 0.2811, 0.7625], ["C", "2i", 0.3825, 0.9557, 0.8706], ["C", "2i", 0.414, 0.6128, 0.5069], ["C", "2i", 0.4638, 0.0475, 0.1883], ["C", "2i", 0.443, 0.7755, 0.9276], ["H", "2i", -0.0233, 0.8531, 0.5365], ["H", "2i", -0.0098, 0.4338, 0.818], ["H", "2i", 0.0557, 0.1391, 0.918], ["H", "2i", 0.0534, 0.7573, 0.9508], ["H", "2i", 0.1672, 0.4447, 0.5802], ["H", "2i", 0.3149, 0.9236, 0.3076], ["H", "2i", 0.2829, 0.5833, 0.0038], ["H", "2i", 0.2441, 1.0217, 0.5931], ["H", "2i", 0.2545, 0.6157, 0.4593], ["H", "2i", 0.2854, 0.4086, 0.7191], ["H", "2i", 0.3083, 0.1831, 0.1942], ["H", "2i", 0.4495, 0.6238, 0.6278], ["H", "2i", 0.465, 0.2111, 0.4921], ["O", "2i", 0.032, 0.2728, 0.2981], ["O", "2i", 0.2071, 0.9409, 0.3523], ["O", "2i", 0.3307, 0.3164, 0.0627], ["N", "2i", 0.2481, 0.7196, 0.9678], ["N", "2i", 0.4994, 0.8889, 0.2409]], "relaxed_in": "r²SCAN+rVV10", "starting_structure": "a measured one from the Crystallography Open Database"}, "ground_state": {"method": "r²SCAN+rVV10", "program": "our DFT code", "energy_above_hull_meV_per_atom": 139, "magnetic_order": "none"}, "notes_on_the_results": {"notes": ["The remaining notes are on the crystal's structure and ground state.", "Its volume ends 7% smaller than in the measured structure from which it began. The calculation leaves out thermal and zero-point expansion."]}, "run_times": {"this_property": ["Our DFT code, r²SCAN+rVV10 single point with density of states (56 atoms, 75 k-points, 484-point k-mesh for the density of states): 3.1 min on 16 vCPUs (Intel Xeon)."]}}